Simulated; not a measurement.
{"material": "amorphous Si₇₇Ge₁₈Al₅ oxide", "family": "silicate glasses and oxynitrides", "design": {"base": "Si", "second": "Al", "second_percent": 5, "third": "Ge", "third_percent": 18, "fourth": null, "fourth_percent": 0, "nitrogen": 0}, "nominal_atomic_percent": {"Al": 1.68, "Ge": 6.05, "O": 66.39, "Si": 25.88}, "method": "One cell of this glass, which learned potentials quenched from the melt and DFT then relaxed. One cell's values scatter about the glass's. Springs kept the hot anions from pairing. So fast a quench leaves more disorder than a real glass has, and the composition may really crystallise or unmix. VASP then calculated the cells in r²SCAN+rVV10 at one k-point, without spin. A cell counts as relaxed if no force is over 0.15 eV/Å. A learned potential proposes how the ions follow a strain or a field, and directions in which it slides are pinned. That can leave one cell's modulus a fifth too high. The moduli are Voigt's averages, an upper bound. Neighbours are counted within 1.32 times the cation's usual distance to its three nearest anions, and their means are over the cations. The mean bond length averages each kind of bond's median. The formation energy is from the elements' crystals and molecules, whose runs had their own cutoff and k-meshes, with no correction. The electrons' responses are plain r²SCAN's. The spectrum is of independent electrons on a finer mesh, with the empty bands raised by HSE06's shift. Tauc's line is fitted where α is 30,000 to 100,000 per cm, and no gap is given where it ends well below the cells' lowest transitions. The index is at 633 nm, from ε∞ in a finite field, with that spectrum's dispersion.", "check_against_measurements": {"summary": "Against measurements on dense films and bulk glasses of oxides and oxynitrides, this method's mean error, and its root-mean-square error in a change, were: density 1% low and 5% (45 cases); Young's modulus 18% low and 21% (29 cases); index 1% high and 3% (34 cases); dielectric constant κ 3% low and 37% (76 cases); Tauc gap 13% low and 23% (31 cases, and 1 with no value). Over amorphous materials of all sorts, they were 1% high and 2% for 50 bond lengths, and 1% high and 13% for 53 coordination numbers. No formation energy or thermal conductivity was compared.", "properties": {"density": {"bar": "met", "least_change_taken_as_resolved": "12%"}, "Young's modulus": {"bar": "missed, with an error in a change of 21% (23% among films), against a bar of 11% and 64% for predicting no change", "least_change_taken_as_resolved": "26%"}, "refractive index": {"bar": "missed, with an error in a change of 4.1% among films, against a bar of 3.5% and 19% for predicting no change", "least_change_taken_as_resolved": "7%"}, "dielectric constant κ": {"bar": "missed, with an error in a change of 37% (45% among films), against a bar of 15% and 90% for predicting no change", "least_change_taken_as_resolved": "45%"}, "Tauc gap": {"bar": "missed, with an error in a change of 23%, against a bar of 9% and 39% for predicting no change", "least_change_taken_as_resolved": "26%"}, "mean bond length": {"bar": "missed, with an error in a change of 2.7% among films, against a bar of 2% and 22% for predicting no change", "least_change_taken_as_resolved": "4%"}, "mean coordination number": {"bar": "missed, with an error in a change of 13% (15% among films), against a bar of 10% and 69% for predicting no change", "least_change_taken_as_resolved": "17%"}}}, "atoms_in_the_cell": {"Al": 2, "Ge": 6, "O": 67, "Si": 26}, "density_g_per_cm3": 2.493, "youngs_modulus_gpa": 67.115, "mean_coordination": 4.059, "mean_bond_length_angstrom": 1.651, "formation_energy_ev_per_atom": -2.76, "static_dielectric_constant": 4.253, "refractive_index": 1.493, "tauc_gap_ev": 5.478, "bulk_modulus_gpa": 42.871, "shear_modulus_gpa": 27.082, "electronic_dielectric_constant": 2.202, "hse06_gap_between_levels_at_gamma_ev": 5.52, "failures": [], "structure_from_the_learned_potential": {"cubic_cell_side_angstrom": 11.548, "positions_angstrom": {"Al": [[6.974, 6.76, 5.727], [8.64, 9.138, 5.795]], "Ge": [[10.986, 3.013, 10.075], [2.485, 2.868, 10.578], [10.474, 5.129, 0.97], [5.829, 8.569, 7.645], [4.399, 4.713, 9.059], [2.58, 5.861, 11.353]], "O": [[3.834, 5.932, 10.161], [11.234, 11.525, 6.198], [2.365, 4.562, 3.153], [3.875, 3.127, 9.584], [3.926, 9.417, 2.291], [9.715, 3.111, 8.853], [4.362, 9.601, 7.586], [9.661, 10.656, 11.256], [11.01, 7.686, 3.546], [3.599, 6.783, 3.892], [0.124, 6.304, 1.477], [10.227, 3.824, 2.084], [5.168, 7.169, 6.106], [2.008, 11.331, 5.179], [6.121, 4.682, 9.145], [9.921, 5.29, 4.201], [7.093, 8.527, 6.363], [6.433, 9.869, 8.816], [8.249, 10.139, 1.822], [2.158, 4.179, 0.133], [1.564, 0.102, 9.964], [6.761, 3.332, 3.45], [9.384, 9.908, 7.161], [8.642, 10.228, 4.467], [10.97, 4.453, 10.994], [0.737, 7.446, 8.085], [9.167, 2.713, 4.259], [6.244, 10.067, 3.453], [2.281, 1.939, 3.593], [4.112, 9.159, 4.836], [9.074, 6.056, 0.539], [0.207, 3.397, 4.226], [7.67, 0.796, 3.19], [9.176, 1.126, 7.185], [0.022, 6.533, 5.792], [7.154, 2.522, 7.958], [4.206, 11.31, 9.727], [6.905, 1.723, 5.507], [8.475, 0.922, 9.645], [10.751, 11.35, 8.884], [7.451, 5.782, 7.085], [1.872, 11.086, 2.562], [4.954, 4.985, 2.534], [1.393, 6.908, 10.643], [0.603, 9.05, 5.834], [2.778, 10.29, 0.204], [4.719, 2.625, 6.793], [5.627, 0.422, 7.522], [5.895, 7.202, 8.705], [6.874, 5.923, 4.209], [10.659, 1.528, 10.974], [9.071, 7.488, 5.321], [3.09, 6.426, 1.355], [2.484, 3.59, 5.615], [0.502, 9.258, 9.88], [10.436, 7.244, 10.049], [1.395, 8.613, 1.861], [2.986, 1.445, 11.48], [1.5, 10.519, 7.69], [1.07, 2.822, 9.493], [8.138, 6.234, 9.638], [4.906, 4.444, 5.036], [3.757, 4.948, 7.45], [8.368, 8.394, 11.277], [2.564, 7.401, 6.188], [10.448, 8.73, 1.242], [4.147, 0.039, 3.776]], "Si": [[11.531, 7.841, 2.034], [3.493, 5.666, 2.733], [9.814, 0.335, 10.304], [0.385, 7.645, 9.645], [8.588, 2.013, 8.414], [3.869, 7.608, 5.254], [10.03, 11.335, 7.23], [9.132, 9.46, 0.678], [2.466, 9.816, 1.724], [7.722, 10.713, 3.257], [3.958, 3.922, 6.212], [1.001, 10.579, 6.142], [2.978, 11.534, 10.757], [0.762, 10.611, 9.096], [1.007, 7.597, 6.496], [2.56, 0.375, 3.774], [4.657, 10.043, 3.603], [1.826, 3.397, 4.141], [6.949, 5.966, 8.587], [8.991, 6.985, 10.745], [6.101, 1.822, 6.907], [10.262, 3.785, 3.727], [5.942, 4.69, 3.8], [10.375, 6.747, 4.712], [5.127, 10.779, 8.486], [7.632, 2.138, 4.107]]}}, "structure_relaxed_by_dft": {"cubic_cell_side_angstrom": 11.514, "positions_angstrom": {"Al": [[7.025, 6.761, 5.693], [8.623, 9.116, 5.797]], "Ge": [[10.951, 3.015, 10.02], [2.477, 2.852, 10.548], [10.44, 5.106, 0.96], [5.779, 8.503, 7.601], [4.397, 4.698, 9.035], [2.561, 5.847, 11.324]], "O": [[3.824, 5.915, 10.138], [11.2, 11.508, 6.174], [2.343, 4.569, 3.134], [3.86, 3.109, 9.539], [3.928, 9.38, 2.299], [9.676, 3.096, 8.797], [4.311, 9.544, 7.583], [9.641, 10.626, 11.223], [10.95, 7.668, 3.535], [3.593, 6.77, 3.891], [0.134, 6.27, 1.482], [10.192, 3.792, 2.067], [5.175, 7.155, 6.095], [2.012, 11.311, 5.154], [6.12, 4.639, 9.124], [9.873, 5.264, 4.178], [7.077, 8.52, 6.346], [6.414, 9.804, 8.775], [8.241, 10.1, 1.834], [2.135, 4.164, 0.142], [1.565, 0.122, 9.952], [6.756, 3.334, 3.425], [9.404, 9.844, 7.161], [8.638, 10.218, 4.48], [10.928, 4.466, 10.93], [0.714, 7.427, 8.063], [9.139, 2.689, 4.262], [6.245, 10.015, 3.473], [2.293, 1.951, 3.572], [4.096, 9.144, 4.845], [9.032, 6.04, 0.556], [0.203, 3.385, 4.215], [7.639, 0.791, 3.169], [9.106, 1.091, 7.158], [0.008, 6.514, 5.772], [7.104, 2.511, 7.926], [4.206, 11.275, 9.702], [6.864, 1.708, 5.478], [8.433, 0.924, 9.625], [10.722, 11.346, 8.859], [7.445, 5.762, 7.055], [1.886, 11.059, 2.542], [4.939, 4.979, 2.521], [1.386, 6.909, 10.619], [0.612, 9.03, 5.812], [2.788, 10.236, 0.199], [4.674, 2.597, 6.766], [5.605, 0.387, 7.478], [5.858, 7.146, 8.679], [6.861, 5.933, 4.177], [10.624, 1.543, 10.951], [9.009, 7.45, 5.303], [3.08, 6.429, 1.351], [2.471, 3.608, 5.594], [0.496, 9.25, 9.852], [10.394, 7.238, 10.038], [1.393, 8.582, 1.874], [2.994, 1.44, 11.47], [1.499, 10.509, 7.668], [1.074, 2.813, 9.441], [8.12, 6.205, 9.607], [4.912, 4.432, 5.023], [3.769, 4.956, 7.422], [8.312, 8.376, 11.242], [2.557, 7.366, 6.183], [10.421, 8.684, 1.211], [4.159, 0.05, 3.762]], "Si": [[11.496, 7.809, 2.026], [3.481, 5.664, 2.723], [9.778, 0.35, 10.286], [0.372, 7.64, 9.624], [8.538, 2.001, 8.383], [3.862, 7.588, 5.254], [10.005, 11.297, 7.213], [9.104, 9.428, 0.67], [2.471, 9.775, 1.719], [7.713, 10.678, 3.259], [3.947, 3.916, 6.191], [1.006, 10.565, 6.12], [2.984, 11.499, 10.737], [0.764, 10.604, 9.075], [1.0, 7.575, 6.48], [2.57, 0.389, 3.752], [4.656, 10.014, 3.607], [1.819, 3.401, 4.123], [6.935, 5.928, 8.559], [8.947, 6.968, 10.722], [6.059, 1.8, 6.879], [10.225, 3.758, 3.709], [5.934, 4.691, 3.78], [10.327, 6.716, 4.692], [5.108, 10.719, 8.46], [7.604, 2.128, 4.092]]}}, "run_times": ["melt and quench on the learned potential PET-MAD-S 1.6 (with VASP's single points, to correct its pressure), 6 runs (101 to 102 atoms): 7,217 to 15,304 s each on 4 vCPUs (AMD EPYC).", "r²SCAN+rVV10 relaxation in VASP, 6 runs (101 to 102 atoms): 653 to 1,237 s each on 16 vCPUs (AMD EPYC, Intel Xeon).", "r²SCAN response to a field in VASP, 4 runs (101 atoms): 1,212 to 2,055 s each on 16 vCPUs (AMD EPYC, Intel Xeon).", "r²SCAN+rVV10 force constants in VASP, 4 runs (101 atoms): 1,040 to 1,743 s each on 16 vCPUs (AMD EPYC, Intel Xeon).", "r²SCAN+rVV10 elastic constants in VASP, 6 runs (101 to 102 atoms): 1,796 to 2,832 s each on 16 vCPUs (AMD EPYC).", "HSE06 levels in VASP, 4 runs (101 atoms): 211 to 394 s each on 16 vCPUs (AMD EPYC, Intel Xeon).", "r²SCAN optical spectrum in VASP, 4 runs (101 atoms): 497 to 812 s each on 16 vCPUs (AMD EPYC).", "r²SCAN response to a field in VASP (again, by damped steps, as the Born charges had missed their sum rule) (101 atoms): 4,266 s on 16 vCPUs (AMD EPYC)."]}